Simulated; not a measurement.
{"series": "AlN with n Mg on cation sites and n Ti on cation sites, in a cell of 48 formula units, as a film at +2% strain", "what_changes": "the number n", "about": "These values are gathered from the members' own records, and the series may have further members that aren't given here. A pair of members is compared in the methods that have both. The methods disagree on it if two put it in opposite orders, each by more than any stated margin, and it's otherwise too close to tell if one is within that margin. Signs are counted likewise. A percentage is null where the mean size is within the margin. Agreement between methods doesn't show that they're right.", "quantities": [{"quantity": "the wurtzite phase's gap, in eV", "methods_and_checks": ["DFT, from structures that the learned potential PET-MAD proposed. Each semilocal functional has its own relaxations, and any other method is a single point on those of r²SCAN+rVV10. A film is a bulk cell, strained from its own composition's stress-free wurtzite phase. The gap counts a defect's level. The nearest checks against measurements follow. The HSE06 gap, against AlScN, AlBN, AlYN and ZnMgO films: 12% off on 13 values (mark 10%); the changes are 39% off; 7 of 8 go the right way. This missed our marks."], "members": [{"member": "n = 0 (Al48N48)", "r²SCAN+rVV10": 4.47, "r²SCAN": 4.48, "PBEsol": 3.7, "LDA": 4.0, "HSE06": 5.2, "G₀W₀@r²SCAN": 5.96}, {"member": "n = 4 (Al40Mg4Ti4N48)", "r²SCAN+rVV10": 2.16, "r²SCAN": 2.16, "PBEsol": 1.86, "LDA": 1.85, "HSE06": 3.09}, {"member": "n = 8 (Al32Mg8Ti8N48)", "r²SCAN+rVV10": 1.79, "r²SCAN": 1.79, "PBEsol": 1.54, "LDA": 1.5, "HSE06": 2.71}], "agreement": {"margin": 0.03, "all methods": {"on_each_member's_sign": {"agree": 3, "disagree": 0}, "on_each_pair's_order": {"agree": 3, "disagree": 0}}, "r²SCAN against r²SCAN+rVV10": {"on_each_member's_sign": {"agree": 3, "disagree": 0}, "on_each_pair's_order": {"agree": 3, "disagree": 0}, "mean_difference": 0.00333, "mean_absolute_difference_as_percent_of_the_mean_size": 0.1, "mean_absolute_difference_in_changes_between_members_as_percent_of_their_mean_size": 0.4}, "PBEsol against r²SCAN+rVV10": {"on_each_member's_sign": {"agree": 3, "disagree": 0}, "on_each_pair's_order": {"agree": 3, "disagree": 0}, "mean_difference": -0.44, "mean_absolute_difference_as_percent_of_the_mean_size": 15.7, "mean_absolute_difference_in_changes_between_members_as_percent_of_their_mean_size": 19.4}, "LDA against r²SCAN+rVV10": {"on_each_member's_sign": {"agree": 3, "disagree": 0}, "on_each_pair's_order": {"agree": 3, "disagree": 0}, "mean_difference": -0.357, "mean_absolute_difference_as_percent_of_the_mean_size": 12.7, "mean_absolute_difference_in_changes_between_members_as_percent_of_their_mean_size": 6.7}, "HSE06 against r²SCAN+rVV10": {"on_each_member's_sign": {"agree": 3, "disagree": 0}, "on_each_pair's_order": {"agree": 3, "disagree": 0}, "mean_difference": 0.86, "mean_absolute_difference_as_percent_of_the_mean_size": 30.6, "mean_absolute_difference_in_changes_between_members_as_percent_of_their_mean_size": 7.5}}}, {"quantity": "the barrier to uniform reversal by the layered hexagonal structure, in meV per formula unit", "methods_and_checks": ["DFT, from structures that the learned potential PET-MAD proposed. Each semilocal functional has its own relaxations, and any other method is a single point on those of r²SCAN+rVV10. A film is a bulk cell, strained from its own composition's stress-free wurtzite phase. A barrier is its top over the starting state, so it leaves out the larger climb from any lower structure on the way. Barriers have no measured values. The nearest checks against measurements follow, for r²SCAN+rVV10. The steepest slope of a uniform reversal's energy against its polarisation, in stress-free cells, against alloy films' coercive fields: 4.0 times as large on 9 values (mark 50%). This missed our marks. In clamped AlScN it's 6 times. Films switch by nuclei and moving walls. That slope's relative changes, against those of coercive fields: the changes are 39% off; 12 of 14 go the right way. This met our marks."], "members": [{"member": "n = 0 (Al48N48)", "r²SCAN+rVV10": 282.4, "r²SCAN": 290.3, "PBEsol": 250.1, "LDA": 252.0, "HSE06": 280.7, "RPA@r²SCAN": 287.3}, {"member": "n = 4 (Al40Mg4Ti4N48)", "r²SCAN+rVV10": 182.8, "r²SCAN": 191.5, "PBEsol": 152.5, "LDA": 148.1, "HSE06": 182.3}, {"member": "n = 8 (Al32Mg8Ti8N48)", "r²SCAN+rVV10": 123.7, "r²SCAN": 134.0, "PBEsol": 96.4, "LDA": 86.1, "HSE06": 126.2}], "agreement": {"margin": 2.0, "all methods": {"on_each_member's_sign": {"agree": 3, "disagree": 0}, "on_each_pair's_order": {"agree": 3, "disagree": 0}}, "r²SCAN against r²SCAN+rVV10": {"on_each_member's_sign": {"agree": 3, "disagree": 0}, "on_each_pair's_order": {"agree": 3, "disagree": 0}, "mean_difference": 8.97, "mean_absolute_difference_as_percent_of_the_mean_size": 4.6, "mean_absolute_difference_in_changes_between_members_as_percent_of_their_mean_size": 1.5}, "PBEsol against r²SCAN+rVV10": {"on_each_member's_sign": {"agree": 3, "disagree": 0}, "on_each_pair's_order": {"agree": 3, "disagree": 0}, "mean_difference": -30.0, "mean_absolute_difference_as_percent_of_the_mean_size": 15.3, "mean_absolute_difference_in_changes_between_members_as_percent_of_their_mean_size": 3.2}, "LDA against r²SCAN+rVV10": {"on_each_member's_sign": {"agree": 3, "disagree": 0}, "on_each_pair's_order": {"agree": 3, "disagree": 0}, "mean_difference": -34.2, "mean_absolute_difference_as_percent_of_the_mean_size": 17.4, "mean_absolute_difference_in_changes_between_members_as_percent_of_their_mean_size": 4.5}, "HSE06 against r²SCAN+rVV10": {"on_each_member's_sign": {"agree": 3, "disagree": 0}, "on_each_pair's_order": {"agree": 3, "disagree": 0}, "mean_difference": 0.1, "mean_absolute_difference_as_percent_of_the_mean_size": 0.8, "mean_absolute_difference_in_changes_between_members_as_percent_of_their_mean_size": 2.6}}}, {"quantity": "the barrier on the lowest free path found, in meV per formula unit", "methods_and_checks": ["DFT, from structures that the learned potential PET-MAD proposed. Each semilocal functional has its own relaxations, and any other method is a single point on those of r²SCAN+rVV10. A film is a bulk cell, strained from its own composition's stress-free wurtzite phase. A barrier is its top over the starting state, so it leaves out the larger climb from any lower structure on the way. On a free path the rows of atoms needn't reverse in step, so its barrier depends on the cell's size. The main method is r²SCAN+rVV10. The other methods have only the saddle that is highest in the main one. Barriers have no measured values. The nearest checks against measurements follow, for r²SCAN+rVV10. The steepest slope of a uniform reversal's energy against its polarisation, in stress-free cells, against alloy films' coercive fields: 4.0 times as large on 9 values (mark 50%). This missed our marks. In clamped AlScN it's 6 times. Films switch by nuclei and moving walls. That slope's relative changes, against those of coercive fields: the changes are 39% off; 12 of 14 go the right way. This met our marks."], "members": [{"member": "n = 0 (Al48N48)", "r²SCAN+rVV10": 86.8, "r²SCAN": 83.9, "PBEsol": 84.0, "LDA": 87.0, "HSE06": 84.4}, {"member": "n = 4 (Al40Mg4Ti4N48)", "r²SCAN+rVV10": 71.9, "r²SCAN": 69.5, "PBEsol": 68.7, "LDA": 71.0, "HSE06": 69.4}, {"member": "n = 8 (Al32Mg8Ti8N48)", "note": "Its own record lists a doubt. In r²SCAN no saddle was found near the free path's top, so it has no value there.", "r²SCAN+rVV10": 60.8, "PBEsol": 57.3, "LDA": 58.5, "HSE06": 58.4}], "agreement": {"margin": 2.0, "all methods": {"on_each_member's_sign": {"agree": 3, "disagree": 0}, "on_each_pair's_order": {"agree": 3, "disagree": 0}}, "PBEsol against r²SCAN+rVV10": {"on_each_member's_sign": {"agree": 3, "disagree": 0}, "on_each_pair's_order": {"agree": 3, "disagree": 0}, "mean_difference": -3.17, "mean_absolute_difference_as_percent_of_the_mean_size": 4.3, "mean_absolute_difference_in_changes_between_members_as_percent_of_their_mean_size": 2.7}, "LDA against r²SCAN+rVV10": {"on_each_member's_sign": {"agree": 3, "disagree": 0}, "on_each_pair's_order": {"agree": 3, "disagree": 0}, "mean_difference": -1.0, "mean_absolute_difference_as_percent_of_the_mean_size": 1.5, "mean_absolute_difference_in_changes_between_members_as_percent_of_their_mean_size": 9.6}, "HSE06 against r²SCAN+rVV10": {"on_each_member's_sign": {"agree": 3, "disagree": 0}, "on_each_pair's_order": {"agree": 3, "disagree": 0}, "mean_difference": -2.43, "mean_absolute_difference_as_percent_of_the_mean_size": 3.3, "mean_absolute_difference_in_changes_between_members_as_percent_of_their_mean_size": 0.4}, "r²SCAN against r²SCAN+rVV10": {"on_each_member's_sign": {"agree": 2, "disagree": 0}, "on_each_pair's_order": {"agree": 1, "disagree": 0}, "mean_difference": -2.65, "mean_absolute_difference_as_percent_of_the_mean_size": 3.3, "mean_absolute_difference_in_changes_between_members_as_percent_of_their_mean_size": 3.4}}}, {"quantity": "the polarisation that reverses by the layered hexagonal structure, in μC/cm²", "methods_and_checks": ["DFT, from structures that the learned potential PET-MAD proposed. Each semilocal functional has its own relaxations, and any other method is a single point on those of r²SCAN+rVV10. A film is a bulk cell, strained from its own composition's stress-free wurtzite phase. The nearest checks against measurements follow, for r²SCAN+rVV10. The polarisation, against the remanent one of AlScN, AlBN, AlYN, AlGdN, GaScN and ZnMgO films: 7% off on 15 values (mark 10%); the changes are 37% off; 6 of 6 go the right way. This met our marks."], "members": [{"member": "n = 0 (Al48N48)", "r²SCAN+rVV10": 125.6, "r²SCAN": 125.4, "PBEsol": 124.0, "LDA": 126.0}, {"member": "n = 4 (Al40Mg4Ti4N48)", "r²SCAN+rVV10": 118.4, "r²SCAN": 118.7, "PBEsol": 116.5, "LDA": 117.8}, {"member": "n = 8 (Al32Mg8Ti8N48)", "r²SCAN+rVV10": 112.6, "r²SCAN": 113.2, "PBEsol": 110.6, "LDA": 111.0}], "agreement": {"margin": 0.3, "all methods": {"on_each_member's_sign": {"agree": 3, "disagree": 0}, "on_each_pair's_order": {"agree": 3, "disagree": 0}}, "r²SCAN against r²SCAN+rVV10": {"on_each_member's_sign": {"agree": 3, "disagree": 0}, "on_each_pair's_order": {"agree": 3, "disagree": 0}, "mean_difference": 0.233, "mean_absolute_difference_as_percent_of_the_mean_size": 0.3, "mean_absolute_difference_in_changes_between_members_as_percent_of_their_mean_size": 6.2}, "PBEsol against r²SCAN+rVV10": {"on_each_member's_sign": {"agree": 3, "disagree": 0}, "on_each_pair's_order": {"agree": 3, "disagree": 0}, "mean_difference": -1.83, "mean_absolute_difference_as_percent_of_the_mean_size": 1.5, "mean_absolute_difference_in_changes_between_members_as_percent_of_their_mean_size": 3.1}, "LDA against r²SCAN+rVV10": {"on_each_member's_sign": {"agree": 3, "disagree": 0}, "on_each_pair's_order": {"agree": 3, "disagree": 0}, "mean_difference": -0.6, "mean_absolute_difference_as_percent_of_the_mean_size": 0.7, "mean_absolute_difference_in_changes_between_members_as_percent_of_their_mean_size": 15.4}}}]}